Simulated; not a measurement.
{"material": "amorphous SiO₂/largely crystalline HfO₂ with an oxide layer of 75% La and 25% Sn", "family": "dipole layers between amorphous silica and largely crystalline hafnia", "design": {"dopant": "Sn", "codopant": "La", "share": 75}, "added_cations_1e14_per_cm2": {"La": 5.44, "Sn": 1.81}, "method": "Learned potentials made this structure. NEP89 quenched the two films, and PET-MAD relaxed them, and then, with every mass set to 25 u, melted the middle of the stack at 5000 K, held it at 3200 K for 4.5 ps, cooled it to 1400 K in 9 ps and then to 100 K, and relaxed it. r²SCAN at 500 eV (PAW, Γ point, dipole correction) then relaxed it for up to 12 steps, towards 0.12 eV/Å. Atoms tagged 0 stayed where the potentials put them, and those tagged 2 moved as one body. The undoped stacks' and crystalline oxides' values were calculated beforehand in the DFT code, with the same PAW files. A threshold shift is the vacuum step of a blank, which is the same stack with a layer of HfO₂, less this stack's.", "check_against_measurements": "This method missed its check: for six elements, differences between mean shifts were 0.32 V off, where 0.25 was allowed and predicting no change gives 0.44. That supports a large change's direction, and not its size. The other quantities are unchecked. No measured shift was compared for Sn.", "limits": "There is no silicon channel, gate metal or fixed charge, and the layer was put at the interface by hand. The potentials have no explicit long-range electrostatics. PET-MAD's energies favour large dipoles more than r²SCAN's do, so it probably exaggerates differences between layers. The slab's free faces can set its gap. The melt's height is fixed by an assumed volume for each oxide, which the added thickness mostly repeats.", "note": "This is one small glass. Its step scatters from glass to glass by 0.6 to 1.2 V, depending on the layer, so only the mean of many is a prediction. A state's shares are as the DFT code divides it among the atoms, and another division would give other shares.", "zero_of_the_shifts": "The blank only adds HfO₂ to HfO₂, which should shift nothing, yet its vacuum step lies 0.26 ± 0.05 V from that of the stack with no layer, for an unknown cause. So the zero of these shifts is unsure by about that much, and those from the blank were mostly more negative than the measured ones.", "threshold_shift_of_all_cells_V": {"mean": -0.511, "standard_error": 0.065, "cells": 123, "mean_from_the_stack_with_no_layer": -0.237}, "r2SCAN": {"vacuum_step_hafnia_less_silica_eV": 0.276, "slab_gap_eV": 1.259, "highest_filled_state_shares": {"O": 0.95, "Si": 0.0, "Hf": 0.05, "La": 0.0, "Sn": 0.0}, "lowest_empty_state_shares": {"O": 0.56, "Si": 0.04, "Hf": 0.0, "La": 0.01, "Sn": 0.4}, "threshold_shift_V": -1.694, "largest_force_left_eV_per_angstrom": 0.463, "dopants": {"La": {"effective_coordination_number": 5.8, "oxygen_bond_angstrom": 2.448, "share_of_its_oxygens_on_Si": 0.64, "share_of_its_oxygens_on_Hf": 0.46}, "Sn": {"effective_coordination_number": 4.17, "oxygen_bond_angstrom": 1.983, "share_of_its_oxygens_on_Si": 0.67, "share_of_its_oxygens_on_Hf": 0.22}}, "Si_O_Si_bridges": 39, "oxygens_on_one_Si": 18, "O_O_bonds": 0}, "structure_from_the_learned_potentials": {"cell_angstrom": [10.5, 10.5, 30.0], "elements": "O O O O O O Si O O O O O Si Si O O Si O O Si O O Si Si O O O Si O Si Si O O O O O Si O O O Si O O Si Si Si O Si Si Si Si Si O O Si Si O O O O O Si O O Si O O O O O O O Hf O Hf Hf O Hf Hf Hf O Hf O O O O O O O Hf Hf O Hf Hf O O O O Hf O O O Hf O O O O Hf O O O O O Hf O O O Hf Hf Hf O Hf O O O Hf Hf O O O O O O O O O O Hf Hf O O O Hf O La La La O Sn O O O O O O O La O La O O Sn La O O", "tags": "110111010000111101000011111101010110011010100010111110011111100110000001211121212222122121212111212211212112111221112111122221221122122221211122111111111111111111111", "positions_angstrom": [[10.044, 3.237, 16.208], [2.087, 7.136, 14.388], [5.738, 10.232, 6.543], [4.132, 5.292, 10.678], [2.654, 1.17, 12.801], [4.495, 1.392, 10.859], [6.43, 6.566, 7.772], [4.399, 3.101, 12.954], [1.25, 0.537, 7.656], [0.655, 1.933, 5.536], [3.642, 8.702, 6.982], [6.142, 5.999, 9.293], [9.688, 4.572, 12.556], [4.278, 6.932, 10.823], [10.069, 1.329, 9.353], [0.025, 8.164, 12.138], [0.728, 7.141, 8.173], [2.32, 2.0, 9.572], [9.621, 7.134, 5.626], [8.644, 1.46, 8.511], [10.139, 5.967, 7.93], [3.02, 0.403, 5.864], [5.348, 4.571, 9.893], [6.873, 0.685, 13.267], [0.062, 3.621, 13.517], [4.222, 5.645, 13.612], [8.745, 5.44, 13.588], [4.158, 1.546, 12.458], [0.461, 9.756, 5.431], [3.537, 7.128, 13.579], [0.999, 1.764, 8.693], [0.21, 5.567, 11.75], [2.16, 6.698, 7.52], [0.815, 7.279, 9.782], [7.728, 2.337, 9.51], [4.944, 6.432, 7.057], [1.363, 0.512, 6.04], [7.322, 1.809, 12.168], [7.575, 9.797, 13.01], [7.773, 0.113, 8.285], [3.943, 1.774, 9.4], [8.379, 9.39, 6.114], [6.397, 3.973, 10.949], [7.14, 9.61, 7.171], [4.124, 10.233, 6.921], [3.674, 7.267, 7.692], [1.298, 9.665, 14.009], [10.28, 2.947, 6.521], [10.264, 6.987, 11.045], [3.96, 4.132, 14.098], [7.146, 0.584, 16.275], [7.607, 2.909, 11.032], [6.94, 1.768, 19.207], [0.056, 8.493, 7.577], [9.87, 8.713, 6.124], [1.436, 8.512, 15.147], [5.684, 0.512, 16.973], [5.24, 0.612, 13.206], [4.696, 3.241, 9.044], [8.696, 6.981, 10.774], [10.468, 4.442, 18.944], [9.252, 5.818, 6.574], [8.962, 2.128, 7.059], [5.622, 7.445, 11.481], [9.843, 1.88, 17.004], [9.746, 4.379, 5.93], [3.961, 7.389, 9.287], [6.796, 8.162, 7.835], [7.65, 5.815, 6.979], [4.055, 0.388, 8.414], [0.745, 3.134, 7.836], [7.676, 9.558, 16.268], [5.249, 6.711, 23.039], [8.914, 1.676, 20.923], [5.282, 0.427, 19.23], [8.835, 5.656, 19.198], [5.248, 2.827, 24.512], [7.065, 8.356, 20.425], [3.498, 4.123, 24.142], [8.78, 7.985, 16.925], [1.749, 2.828, 24.515], [7.0, 9.374, 24.14], [10.499, 0.344, 22.754], [6.998, 2.874, 22.558], [3.554, 1.484, 18.978], [5.251, 8.079, 24.51], [5.248, 0.02, 24.564], [4.028, 9.353, 18.554], [3.497, 2.873, 22.557], [1.64, 5.7, 19.143], [3.499, 9.374, 24.14], [5.185, 1.692, 20.968], [6.996, 4.124, 24.142], [0.051, 3.029, 20.426], [5.231, 9.484, 20.754], [8.263, 1.426, 17.159], [3.499, 0.346, 22.75], [5.352, 6.246, 17.196], [8.747, 6.71, 23.04], [0.002, 8.124, 22.554], [10.248, 1.794, 18.639], [8.782, 9.514, 20.814], [10.499, 9.371, 24.141], [1.676, 1.773, 20.926], [3.5, 5.596, 22.753], [7.002, 9.773, 18.97], [5.165, 4.214, 20.652], [1.748, 6.71, 23.038], [9.867, 9.462, 18.495], [1.878, 4.231, 20.499], [9.026, 5.864, 17.03], [8.749, 8.079, 24.511], [8.748, 0.02, 24.569], [6.933, 3.235, 20.494], [0.053, 6.984, 18.904], [5.452, 6.94, 20.695], [10.5, 2.871, 22.56], [8.624, 0.433, 19.322], [0.002, 8.388, 20.364], [3.465, 2.876, 20.413], [1.902, 5.207, 17.118], [5.25, 1.46, 23.04], [3.5, 8.123, 22.555], [1.748, 5.269, 24.565], [5.248, 5.27, 24.567], [5.14, 5.631, 19.107], [1.748, 1.46, 23.042], [8.75, 2.829, 24.515], [8.747, 6.924, 20.897], [0.109, 0.668, 16.279], [8.745, 5.269, 24.568], [6.997, 5.596, 22.752], [1.672, 6.981, 20.928], [7.002, 8.124, 22.554], [1.748, 8.078, 24.509], [7.001, 0.348, 22.752], [1.75, 0.019, 24.568], [3.502, 8.363, 20.34], [10.498, 4.124, 24.144], [3.404, 6.779, 19.066], [0.028, 7.902, 15.769], [7.673, 7.382, 18.643], [8.751, 1.461, 23.043], [10.496, 5.596, 22.754], [1.135, 1.755, 14.44], [7.529, 7.575, 12.677], [1.863, 0.064, 17.966], [8.944, 3.685, 11.424], [1.597, 9.447, 11.917], [8.727, 4.191, 20.69], [4.54, 8.14, 14.274], [3.129, 7.418, 11.978], [2.452, 3.967, 14.691], [2.416, 1.932, 16.497], [2.463, 8.973, 16.303], [7.372, 7.223, 15.568], [7.012, 5.116, 16.061], [7.195, 1.258, 14.79], [0.287, 5.333, 15.361], [3.812, 4.095, 18.599], [7.004, 4.672, 18.804], [3.165, 3.692, 16.749], [5.094, 8.517, 16.447], [4.807, 3.893, 15.514], [1.751, 9.398, 20.115]]}, "structure_after_r2SCAN": {"cell_angstrom": [10.5, 10.5, 30.0], "elements": "O O O O O O Si O O O O O Si Si O O Si O O Si O O Si Si O O O Si O Si Si O O O O O Si O O O Si O O Si Si Si O Si Si Si Si Si O O Si Si O O O O O Si O O Si O O O O O O O Hf O Hf Hf O Hf Hf Hf O Hf O O O O O O O Hf Hf O Hf Hf O O O O Hf O O O Hf O O O O Hf O O O O O Hf O O O Hf Hf Hf O Hf O O O Hf Hf O O O O O O O O O O Hf Hf O O O Hf O La La La O Sn O O O O O O O La O La O O Sn La O O", "tags": "110111010000111101000011111101010110011010100010111110011111100110000001211121212222122121212111212211212112111221112111122221221122122221211122111111111111111111111", "positions_angstrom": [[10.346, 3.049, 16.031], [2.374, 7.056, 14.347], [5.738, 10.232, 6.543], [4.16, 5.294, 10.658], [2.842, 0.487, 12.316], [4.689, 1.367, 10.688], [6.43, 6.566, 7.772], [4.085, 2.744, 12.873], [1.25, 0.537, 7.656], [0.655, 1.933, 5.536], [3.642, 8.702, 6.982], [6.142, 5.999, 9.293], [9.784, 4.607, 12.524], [4.446, 6.909, 10.745], [10.073, 1.329, 9.353], [0.411, 8.528, 11.896], [0.728, 7.141, 8.173], [2.349, 1.989, 9.565], [9.621, 7.134, 5.626], [8.644, 1.46, 8.511], [10.139, 5.967, 7.93], [3.02, 0.403, 5.864], [5.364, 4.545, 9.871], [7.101, 0.672, 13.173], [0.216, 3.544, 13.29], [4.31, 5.41, 13.339], [8.814, 5.317, 13.635], [4.314, 1.262, 12.245], [0.461, 9.756, 5.431], [3.828, 6.936, 13.584], [0.999, 1.764, 8.693], [0.29, 5.78, 11.902], [2.16, 6.698, 7.52], [0.867, 7.256, 9.767], [7.755, 2.397, 9.477], [4.944, 6.432, 7.057], [1.363, 0.512, 6.04], [7.514, 1.874, 12.142], [7.818, 9.801, 12.897], [7.773, 0.113, 8.285], [3.968, 1.798, 9.317], [8.379, 9.39, 6.114], [6.367, 3.926, 10.958], [7.14, 9.61, 7.171], [4.124, 10.233, 6.921], [3.674, 7.267, 7.692], [1.695, 9.562, 14.213], [10.28, 2.947, 6.521], [10.399, 7.155, 11.095], [4.017, 3.94, 13.969], [7.41, 0.453, 16.158], [7.694, 2.986, 10.992], [7.295, 1.637, 19.071], [0.056, 8.493, 7.577], [9.87, 8.713, 6.124], [1.749, 8.323, 15.305], [5.971, 0.381, 16.871], [5.456, 0.485, 13.036], [4.689, 3.279, 8.973], [8.828, 7.285, 11.047], [10.811, 4.302, 18.823], [9.252, 5.818, 6.574], [8.962, 2.128, 7.059], [5.73, 7.425, 11.469], [10.136, 1.708, 16.873], [9.746, 4.379, 5.93], [3.961, 7.389, 9.287], [6.796, 8.162, 7.835], [7.65, 5.815, 6.979], [4.055, 0.388, 8.414], [0.745, 3.134, 7.836], [7.983, 9.449, 16.087], [5.589, 6.561, 22.911], [9.256, 1.544, 20.781], [5.623, 0.328, 19.138], [9.16, 5.504, 19.104], [5.589, 2.677, 24.384], [7.371, 8.239, 20.334], [3.839, 3.973, 24.014], [9.061, 7.924, 16.942], [2.089, 2.678, 24.387], [7.34, 9.224, 24.012], [10.839, 0.194, 22.626], [7.339, 2.723, 22.43], [3.938, 1.45, 18.783], [5.592, 7.929, 24.382], [5.589, -0.131, 24.436], [4.339, 9.284, 18.492], [3.837, 2.722, 22.429], [1.983, 5.578, 19.066], [3.839, 9.224, 24.012], [5.518, 1.574, 20.827], [7.337, 3.973, 24.014], [0.383, 2.893, 20.321], [5.572, 9.366, 20.653], [8.554, 1.304, 16.989], [3.839, 0.195, 22.622], [5.563, 5.993, 17.058], [9.087, 6.559, 22.912], [0.343, 7.974, 22.426], [10.569, 1.632, 18.475], [9.112, 9.384, 20.665], [10.84, 9.221, 24.013], [2.012, 1.627, 20.734], [3.84, 5.446, 22.625], [7.308, 9.63, 18.822], [5.492, 4.087, 20.526], [2.089, 6.559, 22.91], [10.077, 9.279, 18.273], [2.194, 4.119, 20.433], [9.306, 5.77, 16.926], [9.09, 7.928, 24.383], [9.089, -0.13, 24.441], [7.266, 3.09, 20.382], [0.36, 6.843, 18.786], [5.778, 6.815, 20.593], [10.84, 2.721, 22.432], [8.934, 0.293, 19.201], [0.321, 8.225, 20.275], [3.778, 2.762, 20.315], [2.199, 5.167, 16.979], [5.59, 1.31, 22.912], [3.84, 7.972, 22.427], [2.089, 5.119, 24.437], [5.589, 5.119, 24.439], [5.472, 5.496, 19.042], [2.089, 1.309, 22.914], [9.09, 2.679, 24.387], [9.078, 6.793, 20.754], [0.43, 0.54, 16.1], [9.086, 5.119, 24.44], [7.338, 5.445, 22.624], [1.999, 6.854, 20.788], [7.343, 7.974, 22.426], [2.089, 7.928, 24.381], [7.342, 0.197, 22.624], [2.09, -0.131, 24.44], [3.822, 8.246, 20.259], [10.838, 3.973, 24.016], [3.759, 6.688, 18.958], [0.29, 7.759, 15.706], [7.878, 7.215, 18.526], [9.091, 1.311, 22.915], [10.837, 5.446, 22.626], [1.352, 1.756, 14.365], [7.497, 7.569, 12.978], [2.23, 0.028, 17.962], [8.979, 3.901, 11.288], [2.138, 9.155, 12.367], [9.052, 4.06, 20.566], [4.927, 7.857, 14.231], [3.305, 7.483, 11.998], [2.543, 3.928, 14.608], [2.712, 1.877, 16.303], [2.785, 8.711, 16.43], [7.561, 7.116, 15.5], [7.295, 4.958, 16.009], [7.366, 1.202, 14.697], [0.493, 5.227, 15.335], [4.025, 4.046, 18.524], [7.323, 4.523, 18.667], [3.438, 3.63, 16.681], [5.42, 8.299, 16.565], [4.98, 3.744, 15.28], [2.044, 9.267, 19.991]]}, "run_times": ["melt and quench of 2 cells with the learned potential PET-MAD, 64 runs (165 atoms): 2,073 to 5,273 s each on 4 vCPUs (AMD EPYC, Intel Xeon).", "r²SCAN relaxation, 128 runs (165 atoms): 131 to 2,076 s each on 16 vCPUs (AMD EPYC, Intel Xeon).", "HSE06 single point, 4 runs (165 atoms): 405 to 463 s each on 16 vCPUs (AMD EPYC)."]}